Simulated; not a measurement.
{"property": "binding energies and charge levels of a defect pair", "host": "crystalline InGaZnO₄, with Ga and Zn ordered in rows", "formula": "InGaZnO4", "space_group": "P2/m", "defect": "Al on a site of Ga next to Mg on a site of Zn", "symbol": "Al_Ga–Mg_Zn", "method": "The defects' values and the gaps are calculated by DFT, and not measured. The main ones are the hybrid HSE06's, with PBE0's and r²SCAN's beside them where those were obtained. The program is the DFT code, a plane-wave PAW code, at 420 eV, with one mean-value k-point in each supercell. In every functional the cell is held at r²SCAN's lattice, and the host's sites and the distances between them are r²SCAN's. At each charge r²SCAN relaxed many starts in the small cell (sites, bonds made or broken, spins and random moves), and the best of those in the main cell. HSE06 then relaxed the best few at the charges that might be stable, with further starts where a carrier might settle on one atom. PBE0, whose gap is wider, relaxed HSE06's lowest states again. Charged cells have Kumagai and Oba's correction (Phys. Rev. B 89, 195205), by our own code, with the static permittivity. Band edges are the perfect crystal's in the same functional, a hybrid's from a coarse mesh plus r²SCAN's change to a fine one, and they aren't shifted to the measured gap. As a check of the size, r²SCAN's lowest structures were relaxed again in the large cell. There is no spin–orbit coupling, dispersion term or vibrational energy. Each run's spin is collinear and fixed. Open shells with no net spin were tried only on dangling bonds in a covalent crystal, or where some moments had turned over by themselves. Holes on separate anions were mostly tried only with parallel spins, so their net spin is undecided.", "known_error": "Against 60 measured levels of pairs, most of them in Si and none a deep one in an oxide, this method's HSE06 missed by 0.09 eV on average and by at most 0.42, so close levels or spins may be in the wrong order, and 14 of the 60 came out metastable or at or beyond a band's edge. Against 18 measured binding energies HSE06 missed by 0.21 eV on average and by at most 0.74, nearly always binding too strongly. Other functionals' values weren't checked against measurements. Levels in wide-gap oxides and nitrides are probably less sure, since they move with the share of exact exchange. The large cell moved about 95% of r²SCAN's levels and bindings by 0.09 eV or less, though it tends to move a layered host's further. Searching 61 defects again, with three times the random moves, found a lower state in HSE06 for 5 of them, by 0.2 to 0.5 eV, and at 7 of 183 stable charges.", "definitions": "The two parts are nearest neighbours of their kinds of site, and an interstitial lies beside its partner or on an atom beside it. A binding energy is the separate parts' energy less the pair's, so it's positive where they attract. At a fixed charge the parts share it in the cheapest way that their counted states allow, which may leave a hole (h⁺) or an electron (e⁻) to the crystal. At a given Fermi level each has its own stable charge, and electrons come and go at that level. A neutral defect is the lowest of its neutral state and its charged ones with their carriers given to the crystal, at the band's edge or self-trapped. Each charge has the lowest sites, shape and spin that were found for it, so a level may join states on unlike sites. Levels are thermodynamic. Stable charges, structures and unlabelled values are HSE06's. A level at or just beyond an edge is of a localised state, and may lie inside the real gap, above all where HSE06's is too narrow. Another functional's values are for the same charges, from its own valence band, and may lie outside its own gap. They're left out where no such state was obtained in it, or its lowest isn't counted. A state isn't counted if a carrier has over 30% of its weight spread on the far half of the atoms, so shallow, hydrogen-like levels are missing, and such a donor or acceptor shows as charged across the gap. Nor is one in which the host breaks down at an extreme charge, by joining its anions with more holes than the parts bring or by further atoms leaving their sites, though most that have a milder charge's shape do count, as do most pairs with v_O at +2. Such states weren't searched in full. A state's energy is its cell's less the perfect cell's, with its electrons exchanged at the valence band's top and no reservoir for its atoms. Its nearest atoms are in Å from its middle. An atom's moment is the spin in its share of the cell, which can be a neighbour's dangling bond's. A small v is a vacancy.", "notes_with_values_in_HSE06_unless_they_name_another_method": [], "band_gap_eV": {"HSE06": 2.98, "PBE0": 3.68, "r2SCAN": 1.78}, "binding_energies": {"at_fixed_charge": [{"reaction": "Al_Ga(0) + Mg_Zn(0) → Al_Ga–Mg_Zn(0)", "binding_eV": {"HSE06": 0.01, "PBE0": 0.01, "r2SCAN": 0.01, "r2SCAN_in_the_large_cell": 0.01}}], "by_fermi_level_in_HSE06": [{"fermi_level": "the valence band's top", "reaction": "Al_Ga(0) + Mg_Zn(0) → Al_Ga–Mg_Zn(0)", "binding_eV": {"HSE06": 0.01}}, {"fermi_level": "mid-gap", "reaction": "Al_Ga(0) + Mg_Zn(0) → Al_Ga–Mg_Zn(0)", "binding_eV": {"HSE06": 0.01}}, {"fermi_level": "the conduction band's bottom", "reaction": "Al_Ga(0) + Mg_Zn(0) → Al_Ga–Mg_Zn(0)", "binding_eV": {"HSE06": 0.01}}], "between_neutral_defects_in_HSE06": {"binding_eV": {"HSE06": 0.01}, "with_their_carriers_in_the_crystal": []}}, "stable_charges_in_HSE06": [0], "charge_transition_levels": [], "parts_alone": {"Al_Ga": {"stable_charges_in_HSE06": [0], "charge_transition_levels": []}, "Mg_Zn": {"stable_charges_in_HSE06": [0], "charge_transition_levels": []}}, "states": [{"method": "HSE06", "charge": 1, "stable_for_fermi_levels_eV": null, "net_spin_μB": 1, "structure": "One Al lies on a 5-fold site of Ga, with 5 O at 1.78 to 2.01 Å. One Mg lies on a 5-fold site of Zn, with 5 O at 1.98 to 2.20 Å. Those two atoms are 3.31 Å apart. Its largest moments, in μB, are 0.73 on O.", "energy_eV": {"HSE06": 4635.142}, "of_which_Kumagai_Oba_correction_eV": 0.09}, {"method": "HSE06", "charge": 0, "stable_for_fermi_levels_eV": [0.0, 2.98], "net_spin_μB": 0, "structure": "One Al lies on a 5-fold site of Ga, with 5 O at 1.80 to 2.09 Å. One Mg lies on a 5-fold site of Zn, with 5 O at 1.97 to 2.21 Å. Those two atoms are 3.29 Å apart.", "energy_eV": {"HSE06": 4635.091}, "of_which_Kumagai_Oba_correction_eV": 0, "nearest_atoms": ["Al -0.83 -1.42 -0.02", "Mg 0.83 1.42 0.02", "O 0.71 -0.53 -0.26", "O -0.79 -3.25 -0.19", "O -2.38 -0.47 -0.19", "O -0.84 -1.43 1.87", "O -0.88 2.36 -0.30", "O 0.86 1.46 2.02", "O 2.54 2.43 -0.18", "O -0.81 -1.41 -2.11", "O 0.76 1.39 -2.19"]}], "search": {"charges_tried": [-2, -1, 0, 1], "r2SCAN_relaxations_in_the_small_cell": 113, "r2SCAN_relaxations_in_the_main_cell": 8, "HSE06_relaxations": 6}, "host_crystal": {"lattice": "relaxed in r²SCAN", "primitive_cell_Å": ["6.6339 0.0247 0.0277", "-1.6478 2.8541 0.0000", "1.6985 0.9806 8.6079"], "atoms_Å": ["Ga 1.6543 2.8578 0.0470", "In 1.6927 2.8800 5.5759", "Ga 0.0327 1.9216 2.4968", "O 1.6350 2.8467 2.2002", "O 0.0520 1.9327 0.3436", "O 6.6606 1.9428 4.4664", "O 5.0066 0.9878 6.7130", "Zn 1.6929 0.9774 8.5639", "In 5.0097 2.8923 5.5897", "Zn 3.3403 1.9285 2.5878", "O 5.0529 2.9173 2.3209", "O 3.2680 1.8868 0.2505", "O 3.3670 1.9440 4.5695", "O 1.6662 0.9620 6.5822"], "static_permittivity_in_r2SCAN_xx_yy_zz": [9.2, 9.1, 17.2], "supercells": {"small": {"atoms": 84, "nearest_image_Å": 9.9}, "main": {"atoms": 168, "nearest_image_Å": 13.2, "matrix": [[-2, -3, 1], [0, 3, -1], [-1, -3, -1]], "k_point": [0.147, 0.187, -0.292]}, "large": {"atoms": 336, "nearest_image_Å": 17.3}}}, "run_times": ["search of many r²SCAN relaxations, four at a time, in the small cell, 6 runs (84 atoms): 618 to 1,057 s each on 16 vCPUs (AMD EPYC, Intel Xeon).", "r²SCAN relaxation, in the main cell, 9 runs: 82 to 239 s each on 8 vCPUs (AMD EPYC, Intel Xeon).", "HSE06 band edges, in the primitive cell (14 atoms): 20 s on 32 vCPUs (AMD EPYC).", "r²SCAN band edges, in the primitive cell, 2 runs (14 atoms): 8 to 75 s each on 32 vCPUs (AMD EPYC).", "HSE06 relaxation, in the main cell, 7 runs: 7 to 21 s each on one H100.", "r²SCAN relaxation, in the large cell: 64 s on 32 vCPUs (AMD EPYC).", "r²SCAN relaxation, in the large cell: 6 s on one H100.", "PBE0 relaxation, in the main cell, 3 runs: 7 to 12 s each on one H100.", "PBE0 band edges, in the primitive cell (14 atoms): 19 s on 32 vCPUs (AMD EPYC)."]}